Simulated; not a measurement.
{"formula": "Zn2Ge2As3P", "space_group": "C2", "property": "relaxed structure and formation energy", "method": {"name": "r²SCAN", "program": "dft", "known_error": "On compounds other than oxides and halides in our tests, it missed measured formation enthalpies by 0.06 eV per atom and volumes by 1.6% on average. Its competing phases and elements may have used any of our builds. Put on one zero, their energies agreed within 0.13 meV per atom in nine of ten, but about one magnetic run in fifty ended in another state."}, "notes": ["A learned potential took the relaxation's first steps, and DFT finished it. No distortion of lower symmetry was looked for, except any that an order of spins or orbitals brings, so the crystal may be unstable against one.", "The hull is built from a list of measured and predicted phases of these elements, in the same method. Most of those were relaxed by a learned potential and then loosely by DFT, which in a few left the potential's cell as it was.", "A label such as As1 counts that element's sites, in the structure's order.", "The formation energy is relative to hcp Zn, diamond Ge, black As (not its usual form) and black P (measured enthalpies usually start from red P or else from white P, which lies higher).", "Our list of phases has no other structure of this formula, so none was compared."], "structure": {"cell": {"a": 12.393, "b": 5.625, "c": 5.605, "beta": 116.63}, "sites": [["Zn", "4c", 0.1208, 0, 0.8612], ["Ge", "4c", 0.1236, 0.4862, 0.3786], ["As", "2a", 0, 0.7392, 0], ["As", "4c", 0.2499, 0.2404, 0.2488], ["P", "2b", 0, 0.2484, 0.5]], "relaxed_in": "r²SCAN", "before_relaxation": {"source": "a calculated one from the Open Quantum Materials Database", "space_group": "C2", "cell": {"a": 12.523, "b": 5.685, "c": 5.673, "beta": 116.64}, "sites": [["Zn", "4c", 0.1211, 0, 0.8624], ["Ge", "4c", 0.1232, 0.4849, 0.3796], ["As", "2a", 0, 0.7398, 0], ["As", "4c", 0.25, 0.2406, 0.2475], ["P", "2b", 0, 0.245, 0.5]]}}, "values": {"formation_energy_eV_per_atom": -0.241, "energy_above_hull_meV_per_atom": 3, "cohesive_energy_eV_per_atom": 3.08, "band_gap_eV": 0.91, "gap_is_direct": true, "least_direct_gap_eV": 0.91, "density_g_per_cm3": 5.06, "volume_Å3_per_atom": 21.83, "magnetic_order": "none", "dimensions_of_bonding": 3, "is_polar": true, "nearest_neighbours_Å": {"Ge–P": 2.35, "Zn–P": 2.36, "Ge–As": 2.43}, "neighbours": {"Zn": "1 P at 2.36 Å and 3 As (1 at 2.44, 1 at 2.45 and 1 at 2.46 Å) [ZnPAs₃ tetrahedron]", "Ge": "1 P at 2.35 Å and 3 As (2 at 2.43 and 1 at 2.44 Å) [GePAs₃ tetrahedron]", "As1": "2 Ge at 2.44 Å and 2 Zn at 2.46 Å", "As2": "2 Ge at 2.43 Å and 2 Zn at 2.44 and 2.45 Å", "P": "2 Ge at 2.35 Å and 2 Zn at 2.36 Å"}, "shortest_distances_of_other_pairs_Å": {"Zn–Zn": 3.81, "Zn–Ge": 3.85, "Ge–Ge": 3.87}, "lowest_mixture_of_other_formulas": [{"formula": "ZnGeAs2", "space_group": "I-42d", "share_of_atoms": 0.75, "formation_energy_eV_per_atom": -0.229, "structure_is_from": "the Materials Project"}, {"formula": "ZnGeP2", "space_group": "I-42d", "share_of_atoms": 0.25, "formation_energy_eV_per_atom": -0.29, "structure_is_from": "the Materials Project"}], "energy_above_that_mixture_meV_per_atom": 3}, "notes_on_the_results": {"notes": ["Through its 3 As and 1 P, Zn shares corners with 4 Zn (Zn–P/As–Zn 107 to 110°) and 8 Ge. Through its 3 As and 1 P, Ge shares corners with 8 Zn and 4 Ge (Ge–P/As–Ge 109 to 111°).", "No moments survive from a start with parallel spins.", "The band gap is direct, at Γ.", "At its size, the gap in r²SCAN is typically 20 to 40% too narrow, by our tests, and can be under half the real one."]}, "run_times": {"relaxation_and_ground_state": ["The learned potential PET-MAD, first guess at the structure, which DFT may not use (8 atoms): 10 s on 4 vCPUs (Intel Xeon).", "r²SCAN single point, 3 runs (8 atoms): from 19 s (48 k-points, spin-polarised) to 21 s (256 k-points) on 4 vCPUs (AMD EPYC), summing to 59 s.", "r²SCAN relaxation (8 atoms, 120 k-points, 5 steps): 7 s on 16 vCPUs (AMD EPYC).", "r²SCAN single point with band energies (8 atoms, 128 k-points, bands at 196 k-points): 13 s on 16 vCPUs (AMD EPYC).", "r²SCAN single point with band energies, 3 runs (8 atoms, 128 k-points): from 12 s (bands at 6 k-points) to 13 s (bands at 17 k-points) on 4 vCPUs (AMD EPYC), summing to 38 s.", "Together these used 12 vCPU-minutes."]}}